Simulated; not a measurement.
{"formula": "RbMnF4·H2O", "space_group": "C2/c", "property": "surface energy and band edges", "of": {"face": "(1 0 -1)", "termination": "H, with HO at 0.56 Å beneath it as cut"}, "method": {"name": "r²SCAN+U (U = 1.7 eV on Mn) on a slab, with HSE06 for the band edges that are marked so", "program": "dft", "known_error": "Magnets with a gap are untested, and on ten faces of other crystals ionisation energies were on average 0.8 eV too low in r²SCAN and 0.4 eV off in HSE06, and up to 1.7 and 1.1 too low. No slab in those tests had a U."}, "notes": ["The slab was started in the crystal's magnetic order, and no other was tried at the face.", "The moments are sizes, for each element's outermost atoms, however deep those lie. Each is within a sphere whose radius is about 0.4 of its atom's shortest bond, so a change in that bond at the face changes the value by that alone.", "The cut isn't flat, but goes round some atoms.", "In the slab's middle, the orbitals that have a U started from the crystal's own filling. Near its faces they went on from a thinner slab's, which had started from that too. The free atoms were slightly shaken. The outer ions' other fillings weren't searched, and one may lie lower.", "The slab is bare and stoichiometric. A learned potential (PET-OMat) chose its cut and starting positions, from which r²SCAN+U relaxed it, with its middle held. A reconstruction may have been missed.", "The remaining notes are on the crystal's structure and ground state.", "In our tests on five chlorides and bromides, the gap in r²SCAN with a U was up to 1.5 eV too narrow. We have tested no fluoride, whose gap may be several eV too narrow.", "r²SCAN+U can choose the wrong magnetic order, or give one to a crystal that really has none."], "caution": "Some of these results are doubtful; see the notes after them.", "structure": {"cell": {"a": 13.771, "b": 6.502, "c": 10.484, "beta": 103.27}, "sites": [["Rb", "8f", 0.0787, 0.2409, 0.4355], ["Mn", "4c", 0.25, 0.25, 0], ["Mn", "4e", 0, 0.7459, 0.25], ["O", "8f", 0.2365, 0.3232, 0.198], ["H", "8f", 0.1819, 0.4174, 0.2008], ["H", "8f", 0.2039, 0.1127, 0.7486], ["F", "8f", 0.0701, 0.4578, 0.6853], ["F", "8f", 0.073, 0.0518, 0.6899], ["F", "8f", 0.1046, 0.2457, 0.9383], ["F", "8f", 0.2503, 0.0216, 0.5381]], "relaxed_in": "r²SCAN+U (U = 1.7 eV on Mn)", "starting_structure": "a calculated one from the Materials Project", "slab": {"atoms": 180, "thickness_A": 23.0, "surface_cell": {"a": 6.5, "b": 15.27, "gamma": 90.0}}}, "values": {"surface_energy_J_per_m2": 0.23, "ionisation_energy_eV": 6.23, "electron_affinity_eV": 4.11, "ionisation_energy_hse06_eV": 7.28, "electron_affinity_hse06_eV": 3.49, "gap_at_face_eV": 2.12, "tensile_surface_stress_averaged_over_directions_N_per_m": 0.0, "outer_atoms_move_out_from_slab_middle_A": {"H": -0.05}, "moment_within_spheres_of_topmost_atoms_μB": {"Mn": 3.23}, "their_moment_within_spheres_in_the_crystal_μB": {"Mn": 3.26}}, "ground_state": {"method": "r²SCAN+U", "program": "dft", "energy_above_hull_meV_per_atom": 0, "magnetic_order": "ferrimagnetic"}, "notes_on_the_results": {"notes": ["In HSE06 the crystal and the slab may have their open shells in different states, so its band edges are less sure.", "The cut breaks 12.1 Rb–F (2.95 to 3.11 Å) bonds per nm², besides 4.0 H–F (1.72 Å) contacts, for the two new faces together.", "Another cut of this face gives 0.17 J/m².", "The remaining notes are on the crystal's structure and ground state.", "Its opposed Mn moments are equal, as in an antiferromagnet, and it counts as ferrimagnetic only because no symmetry relates their sites."]}, "run_times": {"this_property": ["The learned potential PET-OMat, first guess at the structure, which DFT may not use (36 atoms): 11 s on 4 vCPUs (AMD EPYC).", "The learned potential PET-OMat, screening and relaxations of candidate slabs, 5 runs: from 10 s (at most 96 atoms) to 17 min (at most 200 atoms, 10 faces) on 16 vCPUs (AMD EPYC), summing to 31 min.", "r²SCAN+U relaxation in a fixed cell, 13 runs (spin-polarised): from 55 s (36 atoms, 48 k-points, 6 steps) to 7.6 min (180 atoms, 6 k-points, cell with vacuum, 7 steps) on 16 vCPUs (AMD EPYC), summing to 44 min.", "r²SCAN+U single point, 18 runs (spin-polarised): from 16 s (36 atoms, 30 k-points) to 6.4 min (180 atoms, 8 k-points, cell with vacuum) on 16 vCPUs (AMD EPYC), summing to 38 min.", "r²SCAN+U single point with band energies, 6 runs (spin-polarised): from 13 s (36 atoms, 24 k-points, bands at 1 k-point) to 11 min (180 atoms, 8 k-points, bands at 17 k-points, cell with vacuum) on 16 vCPUs (AMD EPYC), summing to 46 min.", "HSE06 single point with band energies (36 atoms, 24 k-points, bands at 2 k-points, spin-polarised): 70 s on 16 vCPUs (AMD EPYC).", "HSE06 single point, 5 runs (spin-polarised, cell with vacuum): from 31 min to 53 min (both of those: 108 atoms, 2 k-points) on 32 vCPUs, summing to 3.8 h.", "Together these used 165 vCPU-hours.", "These runs were for 5 cuts of its faces together."]}}